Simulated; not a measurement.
{"formula": "Li4Ca2MgSi2N6", "space_group": "C2/m", "property": "point defect", "of": {"defect": "Si vacancy"}, "method": {"name": "HSE06 supercell at one k-point, with the atoms held where r²SCAN left them after a search in PBEsol, and corrected for its size", "program": "VASP 6.6.1, with our DFT code for the band gap and the permittivities, and pydefect 0.10.1 for the correction", "known_error": "This sort of defect wasn't checked systematically, but donors' levels deeper than 0.1 eV were 0.3 eV from measured ones on average, and anion vacancies' 0.5 eV; it binds localised holes less deeply than our study in r²SCAN, by up to 2 eV in the widest gaps."}, "notes": ["Charges from +4 to −4 were calculated, in a supercell of 90 atoms whose images lie 9.8 Å apart. There, at one mean-value k-point, away from Γ, VASP relaxed 71 defect structures with PBEsol, and then, with r²SCAN, the best at each charge that the defect held. A relaxation stops, often at its first step in the second functional, once it is predicted to gain under 4 meV more in the first or 8 meV in the second, and that gain is counted. One that runs out of steps may have up to 50 meV left. The size correction (after Kumagai and Oba) uses a static permittivity of 10 to 31 by axis.", "At a charge of −2 or above, the vacancy's holes can bond the anions around it in many ways. So further starting structures brought those anions together, or moved one towards the empty site. The most promising new structures, if any, were also relaxed in r²SCAN, and count where it finds them clearly lower. A still lower one isn't ruled out.", "Only the nearest neighbours are listed, so longer bonds may be left out.", "The remaining notes are on the crystal's structure and ground state.", "The gap in r²SCAN is typically 20 to 30% too narrow, by our tests."], "caution": "Some of these results are doubtful; see the notes after them.", "values": {"host_band_gap_eV": 4.59, "stable_charges": null, "transition_levels": [{"charges": "+2/+1", "above_valence_band_eV": 1.88, "below_conduction_band_eV": 2.71}, {"charges": "+1/-3", "above_valence_band_eV": null, "below_conduction_band_eV": null}, {"charges": "-3/-4", "above_valence_band_eV": 2.62, "below_conduction_band_eV": 1.97}]}, "structure": {"cell": {"a": 5.876, "b": 9.774, "c": 5.597, "beta": 94.88}, "sites": [["Li", "8j", 0.1611, 0.1711, 0.6244], ["Ca", "4g", 0, 0.3221, 0], ["Mg", "2a", 0, 0, 0], ["Si", "4i", 0.3213, 0, 0.3674], ["N", "4i", 0.378, 0, 0.6873], ["N", "8j", 0.1776, 0.1442, 0.2521]], "relaxed_in": "r²SCAN", "starting_structure": "a calculated one from the Materials Project"}, "ground_state": {"method": "r²SCAN", "program": "our DFT code", "energy_above_hull_meV_per_atom": 0, "magnetic_order": "none"}, "notes_on_the_results": {"notes": ["VASP then ran HSE06 on eight of the defect's structures and on the perfect cell, with the atoms held. Those are the states that were stable in r²SCAN or might become so, and the hybrid hasn't tested any other charge. The valence-band top is the perfect cell's highest level, moved by r²SCAN's step from its k-point to the true top, and the gap of 4.6 eV is HSE06's by our DFT code.", "The study in r²SCAN has these doubts. The closed shell at a charge of 0 came out unstable beside a stable open one, from whose structure it wasn't started. So a lower form or spin of it may have been missed, and its energy and levels aren't settled. By this method a hole also traps itself in the perfect crystal, by 0.39 eV, so no more than the rest of its depth binds it to the defect. The hybrid ran only on its structures, so a level beside a charge of 0 isn't settled here either.", "As the Fermi level rises through the gap, the defect's charge seems to go from +2 to +1, then −3, then −4. (+2/+1) lies 1.88 eV above the valence-band top and 2.71 eV below the conduction-band bottom. (+1/−3) isn't settled, and came out 2.01 eV above the valence-band top and 2.58 eV below the conduction-band bottom. It takes more than one electron at once (negative U), and there the charge 0 lies 0.08 eV higher, −1 lies 0.71 eV higher and −2 lies 0.01 eV higher. (−3/−4) lies 2.62 eV above the valence-band top and 1.97 eV below the conduction-band bottom.", "Counting from the valence-band top, the study from r²SCAN's energies, in the same gap, has (+2/+1) at 1.82 eV; (+1/−3) unsettled at 1.92 eV; (−3/−4) at 2.87 eV. That study's energy at a charge of −3 isn't plain r²SCAN's, whose self-interaction tends to spread a carrier. The trapped hole's energy is taken from its orbital, as calculated in the same structure without that carrier. Not all of that study's levels are settled.", "At a charge of −4, its 4 nearest N (at first 1.74 to 1.82 Å away) move about 0.35 Å outwards. At a charge of −3, with one unpaired electron and 87% of the atoms' spin on two N, its 4 nearest N (at first 1.74 to 1.82 Å away) move about 0.3 Å outwards. At a charge of +1, with one unpaired electron and 63% of the atoms' spin on three N, one Si and two Ca, one N atom nearby moves 2.2 Å, into the empty site, and then has 2 N at 1.34 Å. At a charge of +2, one N atom nearby moves 2.1 Å, into the empty site, and then has 2 N at 1.33 Å.", "At a charge of 0, HSE06 leaves a force of 1.2 eV/Å, net of any in the perfect cell, on an atom of a localised state that misses being stable by 0.08 eV, so that state might gain up to some tenths of an eV by relaxing. With self-interaction taken out, the study in r²SCAN traps a hole 2.87 eV from the valence-band top, at a charge of −3. Methods can differ by half an eV or more on such a carrier, even on one structure.", "HSE06 often makes so wide a gap too narrow, by a few tenths of an eV or, in the widest, by over 2 eV, so levels may lie further from one edge or both than is given, and one just inside the true gap may be missed."]}, "run_times": {"this_property": ["Our DFT code, r²SCAN single point (15 atoms, 60 k-points): 8 s on 4 vCPUs (AMD EPYC).", "Our DFT code, HSE06 single point with band energies (15 atoms, 36 k-points, bands at 5 k-points): 34 s on 16 vCPUs (AMD EPYC).", "Our DFT code, r²SCAN single point with band energies (15 atoms, 126 k-points, bands at 4 k-points): 12 s on 4 vCPUs (AMD EPYC).", "Our DFT code, r²SCAN DFPT Γ-point phonons, permittivity and Born charges with their ground state (15 atoms, 60 k-points, further k-points of its own for the field's response): 26 s on 16 vCPUs (AMD EPYC).", "Our DFT code, r²SCAN DFPT Γ-point phonons with their ground state (15 atoms, 240 k-points): 39 s on 16 vCPUs (AMD EPYC).", "pydefect, finite-size charge corrections, 84 runs: 2 to 5 s each on 4 vCPUs, summing to 3.1 min.", "Its runs, timed or not, include those on the perfect crystal, and the semilocal search for the defect's structures."]}}